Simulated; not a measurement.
{"formula": "PdPtZnAl", "space_group": "F-43m", "property": "plasma frequency and Fermi velocity", "method": {"name": "r²SCAN", "program": "The DFT code and BoltzTraP2 26.3.1", "known_error": "In our tests on 28 metals, its plasma frequencies missed the measured ones by 13% in the median and were mostly too high, most of all in the magnets Fe and FeSn, at 1.7 and 2.6 times the measured."}, "notes": ["BoltzTraP2 interpolated the bands from 120 irreducible k-points. The sums over the Fermi surface are at 300 K, without spin–orbit coupling. The plasma frequency is Drude's, unscreened. All electrons are taken to have one mean free path λ, which isn't calculated. Correlations that make electrons heavier are left out."], "values": {"plasma_frequency_eV": 8.09, "rms_fermi_velocity_1e5_m_per_s": 10.1, "resistivity_times_mean_free_path_1e-16_ohm_m2": 7.79}, "structure": {"cell": {"a": 6.093}, "sites": [["Pd", "4a", 0, 0, 0], ["Pt", "4b", 0.5, 0.5, 0.5], ["Zn", "4c", 0.25, 0.25, 0.25], ["Al", "4d", 0.75, 0.75, 0.75]], "relaxed_in": "r²SCAN", "starting_structure": "a calculated one from the Alexandria database"}, "ground_state": {"method": "r²SCAN", "program": "dft", "energy_above_hull_meV_per_atom": 43, "magnetic_order": "none"}, "notes_on_the_results": {"notes": ["On their own k-mesh, these sums have 0.35 states per eV and atom at the Fermi level."]}, "run_times": {"this_property": ["r²SCAN single point with band energies, 3 runs (4 atoms, 9×9×9 k-mesh): from 7 s (bands at 56 k-points) to 14 s (bands at 320 k-points) on 4 vCPUs (AMD EPYC), summing to 28 s.", "BoltzTraP2, band interpolation and Boltzmann transport, 2 runs (4 atoms, 3 bands): 8 s (56 irreducible k-points) and 8 s (120 irreducible k-points) on 4 vCPUs (AMD EPYC).", "Together these used 2.9 vCPU-minutes."]}}